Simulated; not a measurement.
{"formula": "Rb2ZnH4", "space_group": "Pnma", "property": "surface energy and band edges", "of": {"face": "(1 0 0)", "termination": "Rb, with H at 0.47 Å beneath it as cut"}, "method": {"name": "r²SCAN on a slab, with HSE06 for the band edges that are marked so", "program": "dft", "known_error": "In our tests on ten faces, ionisation energies were on average 0.4 eV off in HSE06 and 0.8 in r²SCAN, and up to 1.1 and 1.7 too low (MgO), and seven faces' affinities 0.3 and 0.4 eV off on average, and up to 0.9 and 1.2; the surface energy is untested."}, "notes": ["The cut isn't flat, but goes round some atoms.", "The cut breaks 28.4 Rb–H (2.97 to 3.35 Å) bonds per nm², for the two new faces together.", "The slab is bare and stoichiometric. A learned potential (PET-OMat) chose its cut and starting positions, from which r²SCAN relaxed it, with its middle held. A reconstruction may have been missed.", "The remaining notes are on the crystal's structure and ground state.", "The gap in r²SCAN is typically 20 to 30% too narrow, by our tests."], "structure": {"cell": {"a": 8.142, "b": 5.997, "c": 10.55}, "sites": [["Rb", "4c", 0.0172, 0.25, 0.185], ["Rb", "4c", 0.3407, 0.25, 0.9045], ["Zn", "4c", 0.2578, 0.25, 0.5825], ["H", "4c", 0.1949, 0.25, 0.4337], ["H", "4c", 0.459, 0.25, 0.5937], ["H", "8d", 0.1835, 0.0261, 0.652]], "relaxed_in": "r²SCAN", "starting_structure": "a calculated one from the Materials Project", "slab": {"atoms": 84, "thickness_A": 24.4, "surface_cell": {"a": 6.0, "b": 10.55, "gamma": 90.0}}}, "values": {"surface_energy_J_per_m2": 0.28, "ionisation_energy_eV": 3.92, "electron_affinity_eV": -0.66, "ionisation_energy_hse06_eV": 4.41, "electron_affinity_hse06_eV": -0.78, "tensile_surface_stress_averaged_over_directions_N_per_m": 0.2, "outer_atoms_move_out_from_slab_middle_A": {"Rb": -0.1}}, "ground_state": {"method": "r²SCAN", "program": "dft", "energy_above_hull_meV_per_atom": 0, "magnetic_order": "none"}, "notes_on_the_results": {"notes": ["The slab's lowest empty level lies 0.9 eV below the crystal's conduction band. It isn't counted as a state of the face, since it is bound by under 0.7 eV, if at all, and so probably spreads into the vacuum.", "Another cut of this face gives 0.3 J/m²."]}, "run_times": {"this_property": ["The learned potential PET-OMat, first guess at the structure, which DFT may not use (28 atoms): 12 s on 4 vCPUs (AMD EPYC).", "The learned potential PET-OMat, screening and relaxations of candidate slabs, 3 runs (at most 128 atoms): from 67 s (1 face) to 10 min (14 faces) on 16 vCPUs (AMD EPYC), summing to 15 min.", "r²SCAN relaxation in a fixed cell, 8 runs (cell with vacuum): from 14 s (28 atoms, 6 k-points, 4 steps) to 28 s (56 atoms, 6 k-points, 4 steps) on 16 vCPUs (AMD EPYC), summing to 3.2 min.", "r²SCAN single point, 5 runs (28 atoms): from 12 s (24 k-points) to 31 s (12 k-points, cell with vacuum) on 4 vCPUs (AMD EPYC), summing to 94 s.", "r²SCAN single point, 10 runs (cell with vacuum): from 11 s (56 atoms, 4 k-points) to 30 s (84 atoms, 8 k-points) on 16 vCPUs (AMD EPYC), summing to 3.0 min.", "r²SCAN single point with band energies, 4 runs (cell with vacuum): from 48 s (84 atoms, 8 k-points, bands at 18 k-points) to 65 s (56 atoms, 12 k-points, bands at 22 k-points) on 16 vCPUs (AMD EPYC), summing to 3.5 min.", "r²SCAN single point with band energies (28 atoms, 18 k-points, bands at 1 k-point): 13 s on 4 vCPUs (AMD EPYC).", "HSE06 single point with band energies (28 atoms, 18 k-points, bands at 4 k-points): 26 s on 16 vCPUs (AMD EPYC).", "HSE06 single point, 4 runs (cell with vacuum): from 24 s (28 atoms, 6 k-points) to 76 s (56 atoms, 6 k-points) on 16 vCPUs (AMD EPYC), summing to 3.8 min.", "Together these used 7.9 vCPU-hours.", "These runs were for 4 cuts of its faces together."]}}